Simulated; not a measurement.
{"formula": "Ca3Ir2Zn9", "space_group": "Immm", "property": "plasma frequency and Fermi velocity", "method": {"name": "r²SCAN", "program": "The DFT code and BoltzTraP2 26.3.1", "known_error": "In our tests on 28 metals, its plasma frequencies missed the measured ones by 13% in the median and were mostly too high, most of all in the magnets Fe and FeSn, at 1.7 and 2.6 times the measured."}, "notes": ["BoltzTraP2 interpolated the bands from 2493 irreducible k-points. The sums over the Fermi surface are at 300 K, without spin–orbit coupling. The plasma frequency is Drude's, unscreened. All electrons are taken to have one mean free path λ, which isn't calculated. Correlations that make electrons heavier are left out."], "values": {"plasma_frequency_eV": 3.77, "rms_fermi_velocity_1e5_m_per_s": 4.76, "resistivity_times_mean_free_path_1e-16_ohm_m2": 17.9, "lowest_plasma_frequency_eV": 2.75, "highest_plasma_frequency_eV": 4.89, "resistivity_times_mean_free_path_along_best_axis_1e-16_ohm_m2": 11.3, "resistivity_times_mean_free_path_along_worst_axis_1e-16_ohm_m2": 28.4}, "structure": {"cell": {"a": 4.245, "b": 9.112, "c": 12.85}, "sites": [["Ca", "2a", 0, 0, 0], ["Ca", "4i", 0, 0, 0.3045], ["Ir", "4h", 0, 0.1841, 0.5], ["Zn", "2d", 0.5, 0, 0.5], ["Zn", "8l", 0, 0.2791, 0.1195], ["Zn", "8l", 0, 0.3554, 0.3385]], "relaxed_in": "r²SCAN", "starting_structure": "a calculated one from the Open Quantum Materials Database"}, "ground_state": {"method": "r²SCAN", "program": "dft", "energy_above_hull_meV_per_atom": 35, "magnetic_order": "none"}, "notes_on_the_results": {"notes": ["The plasma frequency is 4.89 eV along a, 3.33 along c and 2.75 along b, with a root mean square of 3.77. On their own k-mesh, these sums have 0.42 states per eV and atom at the Fermi level.", "The resistivity times λ is 11.3 × 10⁻¹⁶ Ω m² along a, 22.5 along c and 28.4 along b, with a harmonic mean of 17.9."]}, "run_times": {"this_property": ["r²SCAN single point with band energies, 10 runs (14 atoms, 189 k-points): from 13 s (bands at 60 k-points) to 60 s (bands at 1,246 k-points) on 16 vCPUs (AMD EPYC), summing to 6.0 min.", "BoltzTraP2, band interpolation and Boltzmann transport, 5 runs (14 atoms, 8 bands): from 3 s (60 irreducible k-points) to 36 s (2,493 irreducible k-points) on 4 vCPUs (AMD EPYC), summing to 55 s.", "Together these used 1.7 vCPU-hours."]}}